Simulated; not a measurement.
{"step": "CHNH* → CH* + NH*", "face": "RhAl(110)", "about": "Part of a network of reactions for the thermal atomic layer deposition of RhAl on itself. The slab was cut from the crystal at rev-vdW-DF2's lattice (a = 2.990 Å), and is 6.4 Å thick, with its lowest 50% of atoms held and Al and Rh outermost. In rev-vdW-DF2 it had the lowest surface energy of 8 endings of 5 low-index faces that aren't polar, each in its smallest cell, at chemical potentials midway between those of the film's equilibria with its two neighbouring solids. In rev-vdW-DF2's tests of this slab with Cl, CO and an adatom, a finer k-mesh than the energies' moved an energy of adsorption by up to 0.04 eV (2.3%), a wider cell (where the site was the same) by 0.009 eV (0.5%), and more held layers by 0.06 eV (3.7%), where the percentages are of those energies' mean size.", "method": "Plane-wave PAW DFT in our DFT code. rev-vdW-DF2 made the structures and vibrations, from starts that learned potentials proposed, and r²SCAN+rVV10, optB88-vdW and RPBE are single points on those structures. optB88-vdW is close kin to rev-vdW-DF2, so their agreement shows little, and RPBE has no dispersion, so it binds large fragments too weakly. A star marks what is adsorbed. Each fragment is alone in its cell on a clean face, where a film that grows is crowded and rough. Energies are electronic, with no zero-point energy unless they say so. The slab is Al32Rh32, with its lowest 32 atoms held, in a cell of 1.01 nm² by 22.5 Å, with a dipole correction. Its k-mesh is 2×2 shifted for structures and 3×3 for energies, which are extrapolated from a Gaussian smearing of 0.2 eV. Each energy had a search for lower electronic states. rev-vdW-DF2's also tested for a magnet, and the other methods have spin only where it found one. Wavenumbers are with the slab held still, so by the reduced mass the stretch of a bond to one of its atoms is too low, by up to about half where that atom is much the lighter. Reactants and products are each at their lowest found, and apart, from runs that aren't among those timed here. Atoms count as bonded within 1.22 times the sum of their covalent radii plus 0.1 Å, and hollows of different stacking aren't told apart.", "search": "The learned potential PET-MAD began 18 scans and 40 guesses with the bonds half made, and refined the lowest, which it also tried at 24 other places. Another learned potential climbed from 32 copies of the lowest tops. DFT tried 2 of the lowest paths, and a lower one may exist. Moves between sites and conformers are taken to be faster than the step. One calculator jumped between all these structures, which is the likely cause of any warning on its trajectory's energy.", "known_errors": ["Against 15 barriers of small molecules on Ru, Rh, Ir and NiAl, derived from measurements (three are those of functionals that match molecular beams, one of them RPBE), the mean absolute error was 0.41 eV (46% of the mean size) in rev-vdW-DF2, 0.50 (55%) in r²SCAN+rVV10, 0.35 (39%) in optB88-vdW and 0.16 (18%) in RPBE. On average rev-vdW-DF2 put the 7 from the gas 0.56 eV (77%) too low, the 5 splittings on the surface 0.29 eV (31%) too low and the 3 recombinations 0.28 eV (22%) too high. In rev-vdW-DF2, 29 differences between them of over 0.2 eV (0.87 on average) were 58% off, and 86% had the right sign. So rev-vdW-DF2 missed our pass mark (0.2 eV and 25%, with differences under 50% off and 85% right in sign). RPBE met it. Trends between faces are barely tested. No measured case had a halogen, a precursor or a large ligand, or was on Mo or a silicide.", "A random 162 steps were searched again on PET-MAD alone, about three times as hard and from another seed. In rev-vdW-DF2 its top was over 0.1 eV lower (about 14% of a typical barrier) in 24, and that much higher in 11. Only 10 of the lower ones were converged saddles that lead to the products, and those were at most 0.5 eV lower.", "As a test of the program alone, VASP made r²SCAN+rVV10 single points on the same structures for 1099 steps of smaller fragments without spin. Its barriers differed from our DFT code's by a mean 0.004 eV (0.6% of their mean size), and by at most 0.03."], "outcome": "The top is a saddle that was converged on DFT's forces, with a negative curvature along its mode. DFT relaxations from its two sides gave the structures before and after it. Those could stop at 0.05 eV/Å, so either may be a shelf and no true minimum.", "top_above_the_reactants_eV": {"rev-vdW-DF2": 1.41, "r²SCAN+rVV10": 1.48, "optB88-vdW": 1.34, "RPBE": 1.51, "range": "0.17 eV, 12% of their mean size (0.14 eV without RPBE)"}, "reaction_energy_eV": {"rev-vdW-DF2": 0.26, "r²SCAN+rVV10": 0.16, "optB88-vdW": 0.12, "RPBE": 0.38, "range": "0.26 eV, 113% of their mean size (0.14 eV without RPBE)", "signs": "agree"}, "rates": {"about": "By transition-state theory, at kT/h over the highest in free energy of the top and the two sides, with no tunnelling, diffusion or count of equivalent paths. Where two fragments meet, a constant is per site, and is to be multiplied by both coverages. The adsorbate's atoms vibrate harmonically on a rigid slab, with imaginary modes and those under 50 cm⁻¹ raised to that, which understates the entropy of what is loosely bound.", "°C": [200, 300, 400], "forward": {"rev-vdW-DF2_zero_point_change_to_the_top_eV": -0.09, "rev-vdW-DF2_prefactor_over_the_top_at_300_°C_per_s": "7.5e+12", "log10_rate_constant_per_s": {"rev-vdW-DF2": [-1.2, 1.3, 3.1], "r²SCAN+rVV10": [-1.9, 0.7, 2.6], "optB88-vdW": [-0.5, 1.9, 3.6], "RPBE": [-2.3, 0.4, 2.3], "range": [1.8, 1.5, 1.3], "range_without_RPBE": [1.4, 1.2, 1.0]}}, "backward": {"rev-vdW-DF2_zero_point_change_to_the_top_eV": 0.0, "rev-vdW-DF2_prefactor_over_the_top_at_300_°C_per_s": "4.3e+12", "log10_rate_constant_per_s": {"rev-vdW-DF2": [0.4, 2.6, 4.1], "r²SCAN+rVV10": [-1.3, 1.1, 2.8], "optB88-vdW": [-0.4, 1.9, 3.5], "RPBE": [0.6, 2.7, 4.2], "range": [1.9, 1.6, 1.4], "range_without_RPBE": [1.7, 1.5, 1.3]}}}, "in_rev-vdW-DF2": {"apart": {"CHNH*": "C to 2 Rh; N to 1 Al and 1 Rh", "CH*": "C to 2 Al and 2 Rh", "NH*": "N to 2 Al and 1 Rh"}, "along_the_path": {"before": {"eV_against_the_top_on_the_structures_mesh": -1.02, "parting_C1–N3_Å": 1.36, "bonded": "C to 2 Al and 1 Rh; N to 2 Al and 1 Rh"}, "top": {"eV_against_the_top_on_the_structures_mesh": 0.0, "parting_C1–N3_Å": 2.02, "bonded": "C to 1 Al and 2 Rh; N to 2 Al and 1 Rh"}, "after": {"eV_against_the_top_on_the_structures_mesh": -0.88, "parting_C1–N3_Å": 3.35, "bonded": "C to 1 Al and 2 Rh; N to 2 Al and 1 Rh"}}, "at_the_top": {"bonds_to_the_slab_Å": {"C1–Rh(s)": [1.96, 2.32], "C1–Al(s)": [2.08], "N3–Al(s)": [1.94, 1.97], "N3–Rh(s)": [2.28]}, "own_bonds_Å": {"C1–H2": 1.09, "N3–H4": 1.02}, "bader_charge_e": -1.58, "bader_charges_e": {"C1": -0.57, "H2": 0.08, "N3": -1.46, "H4": 0.38}, "work_function_eV": {"clean": 5.05, "with_it": 4.57}, "d_band_centre_of_the_bonded_atoms_when_clean_eV": -1.61, "largest_move_of_a_slab_atom_Å": 0.23, "wavenumbers_cm-1": "360i 190 397 399 466 563 688 720 863 937 3042 3389", "structure_Å": "C1 0.00 0.00 1.22; H2 0.07 -0.06 2.31; N3 -0.94 1.78 1.23; H4 -1.26 1.94 2.19; Al(s) -1.60 0.41 -0.04; Rh(s) 1.35 0.25 -0.18; Rh(s) -0.43 -1.89 -0.06; Al(s) 0.36 2.71 0.13; Rh(s) -2.37 2.88 -0.18"}}, "run_times": ["a search for a fragment's poses with the learned potential PET-MAD (68 atoms): 122 s on 16 vCPUs (AMD EPYC).", "a search for a step's saddles with the learned potential PET-MAD (68 atoms): 329 s on 16 vCPUs (Intel Xeon).", "rev-vdW-DF2 search for a saddle and its ends in our DFT code, with the learned potential PET-MAD choosing the steps (68 atoms): 378 s on 16 vCPUs (AMD EPYC).", "rev-vdW-DF2 relaxation of a slab in our DFT code (64 atoms): 21 s on 16 vCPUs (AMD EPYC).", "rev-vdW-DF2 single point on a slab in our DFT code, with a search for lower electronic states, 3 runs (64 to 68 atoms): 12 to 171 s each on 16 vCPUs (AMD EPYC).", "r²SCAN+rVV10 single point on a slab in our DFT code, with a search for lower electronic states, 2 runs (64 to 68 atoms): 55 to 131 s each on 16 vCPUs (AMD EPYC, Intel Xeon).", "optB88-vdW single point on a slab in our DFT code, with a search for lower electronic states, 2 runs (64 to 68 atoms): 19 to 32 s each on 16 vCPUs (AMD EPYC).", "RPBE single point on a slab in our DFT code, with a search for lower electronic states, 2 runs (64 to 68 atoms): 16 to 18 s each on 16 vCPUs (AMD EPYC).", "searches for saddles and their ends with a learned potential, and not DFT (68 atoms): 10 s on one shared H100.", "rev-vdW-DF2 force constants of an adsorbate by finite differences in our DFT code (68 atoms): 339 s on 16 vCPUs (Intel Xeon)."]}